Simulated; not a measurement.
{"material": "Pm-3m ScAl₃(110) on Pm-3m FeCo(110)", "family": "joints between two conductors", "design": {"substrate": "FeCo", "film": "ScAl3", "fit": 1}, "method": "One abrupt interface between two stoichiometric slabs in vacuum, at 0 K, with the film strained to the substrate. Indices are on the axes of each space group's standard setting. Each crystal was relaxed beforehand in r²SCAN+rVV10 in VASP. The learned potential PET-MAD ranked its faces and endings, and with D3 chose the arrangement, and but for magnetic metals and some other magnets set the film's thinning and inner displacements and each slab's far face, which DFT holds as they are. r²SCAN+rVV10 in our DFT code (PAW, 480 eV, dipole correction) relaxed up to 6 Å on each side of the interface, and the same atoms of each slab alone, for up to three pairs of endings. The values are those of the pair with the highest work of separation less the cost of its two cuts, which is the potential's less what the bare slabs gain in DFT.", "check_against_measurements": {"summary": "The works were compared with published values for 30 pairs. The 6 pairs of solid elements, whose values rest on estimated surface energies, were 0.27 J/m² off (root mean square), but the 24 of a metal on a carbide, nitride or boride, mostly measured as liquid drops and then raised by 28% (the median by which the solid metals' calculated surface energies exceed their liquids' measured surface tensions), were 1.3 J/m² too high on average, and their differences hardly beat predicting none (1.15 against 1.26 J/m²). The work functions of 41 faces, nearly all of elements, were 0.31 eV off, and 0.11 eV too low on average. Works between other compounds, and the distance, are unchecked. About a fifth of the library was added after this comparison: most of its magnets, ordered alloys and semimetals, every crystal of over 24 atoms, and those with Pr, Nd or a noble gas.", "properties": {"work of separation": {"bar": "missed, with an error in a change of 1.18 J/m², against a bar of 0.45 and 1.44 for predicting no change", "least_change_taken_as_resolved": "1.45 J/m²"}, "contact potential": {"bar": "missed, with an error in a change of 0.41 eV, against a bar of 0.30 and 0.82 for predicting no change", "least_change_taken_as_resolved": "0.45 eV"}}}, "warnings": ["Nothing tests how far the two crystals would react in time, or whether this interface could be grown. Other faces, endings or oxygen contents can give very different values."], "substrate": {"formula": "FeCo", "space_group": "Pm-3m", "lattice_lengths_A": [2.828, 2.828, 2.828], "face": "(110)", "cells_in_the_ending": 1, "outer_planes_before_relaxing": "FeCo, FeCo at 2.0 Å", "on_the_relaxed_bare_face": "each element's outermost atom lies at a depth of 0.0 Å for Fe and 0.1 Å for Co", "bare_work_function_eV": 5.02}, "film": {"formula": "ScAl3", "space_group": "Pm-3m", "lattice_lengths_A": [4.079, 4.079, 4.079], "face": "(110)", "cells_in_the_ending": 1, "outer_planes_before_relaxing": "Al₂, ScAl at 1.4 Å, Al₂ at 2.9 Å", "on_the_relaxed_bare_face": "each element's outermost atom lies at a depth of 0.0 Å for Al and 1.5 Å for Sc", "note": "The lattice lengths are the unstrained crystal's, and the bare levels the strained film's.", "bare_work_function_eV": 4.1}, "fit": "1 cell of ScAl₃(110) on 2 of FeCo(110), with [001] along [1-10], in 22.6 Å² and 40 atoms; the film is strained by −2.0% and −2.0% in the plane and +1.2% along its normal", "values": {"work_of_separation_J_per_m2": 3.88, "shortest_distance_across_A": 2.39, "contact_potential_eV": -0.92}, "standard_errors": {}, "definitions": {"work_of_separation_J_per_m2": "The energy to part the interface into two relaxed slabs, with the film still strained.", "shortest_distance_across_A": "The shortest distance between an atom of the substrate and one of the film.", "contact_potential_eV": "The film's work function less the substrate's, on the bare faces that join."}, "search": ["the learned potential PET-MAD, with D3's dispersion, relaxed 32 placings of 2 pairs of endings, and has a work of separation of 3.96 J/m² for this one", "FeCo ends, before relaxing and in one cell of its face, in FeCo, FeCo at 2.0 Å", "ScAl₃ ends, before relaxing and in one cell of its face, in Al₂, ScAl at 1.4 Å, Al₂ at 2.9 Å", "the potential has no spin, and was given Cr in place of Fe and Ni in place of Co", "in the search, ferromagnetic FeCo kept its bulk's structure throughout"], "other_endings": ["in the same DFT with ScAl₃ ending in ScAl, Al₂ at 1.4 Å, ScAl at 2.9 Å, which ranks 0.50 J/m² behind: contact potential −1.51 eV and work of separation 3.38 J/m², with a bare work function of 3.51 eV for ScAl₃ and Al–Co nearest across (its joined cell's furthest atom, of Fe, moved 0.11 Å)"], "bonding": "shortest distance across 2.39 Å (Al–Co, the film's atom first); contacts within 1.17 times their covalent radii and 0.7 Å of both atoms' shortest: Al–Co 17.7 per nm² at 2.39–2.41 Å, Al–Fe 17.7 per nm² at 2.65 Å", "structure": {"cell_A": [[0.0, 3.999, 0.0], [-5.656, 0.0, 0.0], [0.0, 0.0, 35.84]], "symbols": "Fe Co Fe Co Fe Co Fe Co Fe Co Fe Co Fe Co Fe Co Fe Co Fe Co Fe Co Fe Co Sc Al Al Al Sc Al Al Al Sc Al Al Al Sc Al Al Al", "substrate_atoms": 24, "positions_from_the_learned_potential_A": [[-2.83, 2.0, 6.99], [-1.41, 0.0, 6.99], [-2.83, 0.0, 8.99], [-1.41, 2.0, 8.99], [-2.83, 2.0, 10.99], [-1.41, 0.0, 10.99], [-2.83, 0.0, 12.99], [-1.41, 2.0, 12.99], [-2.83, 2.0, 14.99], [-1.41, 0.0, 14.99], [-2.83, 0.0, 16.99], [-1.41, 2.0, 16.99], [0.0, 2.0, 6.99], [-4.24, 0.0, 6.99], [0.0, 0.0, 8.99], [-4.24, 2.0, 8.99], [0.0, 2.0, 10.99], [-4.24, 0.0, 10.99], [0.0, 0.0, 12.99], [-4.24, 2.0, 12.99], [0.0, 2.0, 14.99], [-4.24, 0.0, 14.99], [0.0, 0.0, 16.99], [-4.24, 2.0, 16.99], [-1.41, 0.0, 28.85], [-4.24, 0.0, 28.8], [-5.65, 2.0, 27.39], [-2.83, 2.0, 27.39], [-4.24, 0.0, 25.84], [-1.41, 0.0, 25.92], [-2.82, 2.0, 24.44], [-0.01, 2.0, 24.44], [-1.41, 0.0, 22.97], [-4.24, 0.0, 22.98], [-0.02, 2.0, 21.53], [-2.81, 2.0, 21.53], [-4.24, 0.0, 20.14], [-1.41, 0.0, 19.84], [-2.82, 2.0, 18.81], [-0.0, 2.0, 18.81]], "relaxed_positions_A": [[-2.83, 2.0, 6.99], [-1.41, 0.0, 6.99], [-2.83, 0.0, 8.99], [-1.41, 2.0, 8.99], [-2.83, 2.0, 10.99], [-1.41, 0.0, 10.99], [-2.83, 0.01, 12.99], [-1.41, 2.01, 12.98], [-2.84, 2.0, 14.95], [-1.41, 0.0, 14.99], [-2.81, 0.0, 17.07], [-1.41, 2.0, 16.84], [0.0, 2.0, 6.99], [-4.24, 0.0, 6.99], [0.0, 0.0, 8.99], [-4.24, 2.0, 8.99], [0.0, 2.0, 10.99], [-4.24, 0.0, 10.99], [0.0, 0.01, 12.99], [-4.24, 2.01, 12.98], [0.01, 2.0, 14.95], [-4.24, 0.0, 15.01], [-0.02, 0.0, 17.07], [-4.24, 2.0, 16.92], [-1.41, 0.01, 28.92], [-4.24, 0.0, 28.87], [-5.65, 2.0, 27.46], [-2.83, 2.01, 27.46], [-4.24, 0.0, 25.91], [-1.41, 0.01, 25.99], [-2.82, 2.0, 24.52], [-0.01, 2.0, 24.52], [-1.41, 0.0, 23.03], [-4.24, 0.0, 23.01], [-0.01, 2.0, 21.57], [-2.81, 2.0, 21.57], [-4.24, 0.0, 20.13], [-1.41, 0.0, 19.98], [-2.79, 2.0, 18.81], [-0.04, 2.0, 18.81]], "largest_force_eV_per_A": 0.064}, "run_times": ["structure search with the learned potential PET-MAD and D3 (40 atoms): 94 s on 16 vCPUs (Intel Xeon).", "r²SCAN+rVV10 relaxation of a slab in our DFT code, 5 runs (16 to 40 atoms): 27 to 317 s each on 16 vCPUs (AMD EPYC, Intel Xeon).", "r²SCAN+rVV10 single point of a slab in our DFT code, 5 runs (16 to 40 atoms): 14 to 169 s each on 16 vCPUs (AMD EPYC, Intel Xeon)."]}